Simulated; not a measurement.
{"formula": "Tm3Co11B4", "space_group": "P6/mmm", "property": "orbital make-up of the electronic states", "method": {"name": "r²SCAN, with Löwdin's projections of the states", "program": "our DFT code", "known_error": "In our tests on 61 crystals, our DFT code and VASP agreed within 0.05 eV on a centre and 1 point on a share nine times in ten, but another choice of orbitals often changes a share by 10 to 60% of itself, and typically moves a centre by 0.1 eV, or by 0.3 for an early metal's d and 0.7 for a metal's p."}, "notes": ["Our DFT code projects the states on free atoms' orbitals, made orthogonal by Löwdin's method, and our own script averages over energy, so counts and shares are approximate.", "A shell's centre is the mean energy of the middle 80% of its filled states, over all its element's atoms, and its marks are the means around their 10% and 90% points. Its count includes its share of the bonds, so a formally empty shell has one too.", "Energies are from the Fermi level, and states are counted down to −12 eV, or −17 for Tm 5d and B 2p. A shell may have gaps between its marks, so its centre is a mean and needn't be a level. Weight in a distant band can pull a mark far out, and the centre too.", "Densities of states are of both spins, and are converged to about 5%, except beside narrow peaks and in dips. Those at the Fermi level are averaged over about 0.1 eV, so beside a steep edge they take in its tail.", "The rest of the states lies in shells that aren't named, such as most elements' outer s, or in no orbital, as between the atoms. Most metals' empty p shells aren't projected on, so their neighbours' counts and shares take in part of that weight.", "The d shell of Tm is wide enough to take in part of the neighbours' states, so its weight in the filled states and at the Fermi level can be too high.", "The remaining notes are on the crystal's structure and ground state.", "Tm is calculated as trivalent, with its 4f electrons held in the core, so their moment and levels are left out. Its PAW file is pslibrary's, regenerated with an added f projector that was set by agreement with VASP.", "r²SCAN puts the magnetic metals Cr, Fe and Co too low in energy beside many of their compounds, so one that has been made can seem unstable, most of all where that element is among its competing phases.", "r²SCAN can give a metal moments that are too large, or that the real one lacks, and can choose the wrong order."], "caution": "The crystal's structure or ground state is in some doubt; see the notes after the results.", "structure": {"cell": {"a": 4.984, "c": 9.667}, "sites": [["Tm", "1a", 0, 0, 0], ["Tm", "2e", 0, 0, 0.3448], ["Co", "2c", "1/3", "2/3", 0], ["Co", "3g", 0.5, 0, 0.5], ["Co", "6i", 0.5, 0, 0.1995], ["B", "4h", "1/3", "2/3", 0.3518]], "relaxed_in": "r²SCAN", "starting_structure": "a calculated one from the Materials Project"}, "values": {"filled_shells": {"Tm 5d": {"electrons_per_atom": 2.3, "centre_eV": -2.92, "lower_mark_eV": -6.8, "upper_mark_eV": -0.7}, "Co 3d": {"electrons_per_atom": 7.8, "centre_eV": -2.49, "lower_mark_eV": -4.6, "upper_mark_eV": -0.8}, "B 2p": {"electrons_per_atom": 2.7, "centre_eV": -4.15, "lower_mark_eV": -6.7, "upper_mark_eV": -1.4}}, "states_at_the_fermi_level_per_eV_per_atom": 0.45, "mean_states_per_eV_per_atom_in_ranges_from_the_fermi_level": {"−1.5 to 0 eV": 0.99, "−0.3 to 0 eV": 0.48, "0 to 0.3 eV": 0.61, "0 to 1.5 eV": 0.68}, "shares_at_the_fermi_level_percent": {"Co 3d": 73, "B 2p": 9, "Tm 5d": 7, "the rest": 10}, "states_at_the_fermi_level_per_eV_per_atom_of_its_element": {"Tm 5d": 0.2, "Co 3d": 0.54, "B 2p": 0.18}}, "ground_state": {"method": "r²SCAN", "program": "our DFT code", "energy_above_hull_meV_per_atom": 26, "magnetic_order_without_4f_moments": "ferromagnetic", "kind_of_order_is_decided_in_this_method": false}, "notes_on_the_results": {"notes": ["Within 1.5 eV of the Fermi level the density of states, per eV and atom and averaged over about 0.1 eV, is highest (1.60) at −1.35 eV. Within 1.5 eV of the Fermi level it is lowest (0.42) at −0.05 eV.", "The remaining notes are on the crystal's structure and ground state.", "The magnetic order is undecided, since the lowest states are too close to rank with confidence.", "In its magnetic order, a distortion strains the crystal by up to 0.3% and shifts atoms by up to 0.03 Å, which is averaged out in the structure that is given.", "The search for the ground state has two passes, and its times and messages cover both. That descent is used where it ends clearly lower. The competing phases had no such descent, so a magnetic one may have a lower state too, which would raise the crystal against it.", "The filling of the orbitals can lower the symmetry, and so split sites and k-points that would be equivalent. The space group, polarity and names of k-points here are those of the structure with any slight distortion averaged out. To within 0.01 Å, the relaxed atoms themselves have the space group Cmmm."]}, "run_times": {"this_property": ["Our DFT code, r²SCAN single point with density of states (18 atoms, 256 k-points, 1,575-point k-mesh for the density of states, spin-polarised): 2.8 min on 16 vCPUs (Intel Xeon)."]}}